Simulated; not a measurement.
{"formula": "IrPt3Ge4", "space_group": "Pm", "property": "plasma frequency and Fermi velocity", "method": {"name": "r²SCAN", "program": "The DFT code and BoltzTraP2 26.3.1", "known_error": "In our tests on 28 metals, its plasma frequencies missed the measured ones by 13% in the median and were mostly too high, most of all in the magnets Fe and FeSn, at 1.7 and 2.6 times the measured."}, "notes": ["BoltzTraP2 interpolated the bands from 430 irreducible k-points. The sums over the Fermi surface are at 300 K, without spin–orbit coupling. The plasma frequency is Drude's, unscreened. All electrons are taken to have one mean free path λ, which isn't calculated. Correlations that make electrons heavier are left out."], "structure": {"cell": {"a": 5.643, "b": 3.709, "c": 6.16, "beta": 90.23}, "sites": [["Ir", "1a", 0, 0, 0], ["Pt", "1a", 0.4981, 0, 0.109], ["Pt", "1b", 0.4919, 0.5, 0.4981], ["Pt", "1b", 0.9935, 0.5, 0.6119], ["Ge", "1a", 0.308, 0, 0.7198], ["Ge", "1a", 0.8166, 0, 0.3867], ["Ge", "1b", 0.1767, 0.5, 0.2136], ["Ge", "1b", 0.6929, 0.5, 0.8973]], "relaxed_in": "r²SCAN", "starting_structure": "a calculated one from the Open Quantum Materials Database"}, "values": {"plasma_frequency_eV": 3.39, "rms_fermi_velocity_1e5_m_per_s": 5.09, "resistivity_times_mean_free_path_1e-16_ohm_m2": 24.2, "lowest_plasma_frequency_eV": 2.88, "highest_plasma_frequency_eV": 4.13, "resistivity_times_mean_free_path_along_best_axis_1e-16_ohm_m2": 18.5, "resistivity_times_mean_free_path_along_worst_axis_1e-16_ohm_m2": 29.8}, "ground_state": {"method": "r²SCAN", "program": "dft", "energy_above_hull_meV_per_atom": 2, "magnetic_order": "none"}, "notes_on_the_results": {"notes": ["The plasma frequency is 4.13 eV along b, 3.04 at 7° from the normal to the bc plane and 2.88 at 7° from c, with a root mean square of 3.39. On their own k-mesh, these sums have 0.27 states per eV and atom at the Fermi level.", "The resistivity times λ is 18.5 × 10⁻¹⁶ Ω m² along b, 27.5 at 17° from the normal to the bc plane and 29.8 at 17° from c, with a harmonic mean of 24.2."]}, "run_times": {"this_property": ["r²SCAN single point with band energies, 3 runs (8 atoms, 350 k-points): from 15 s (bands at 155 k-points) to 23 s (bands at 320 k-points) on 16 vCPUs (AMD EPYC), summing to 58 s.", "BoltzTraP2, band interpolation and Boltzmann transport, 2 runs (8 atoms, 4 bands): 5 s (155 irreducible k-points) and 5 s (430 irreducible k-points) on 4 vCPUs (AMD EPYC).", "Together these used 16 vCPU-minutes."]}}